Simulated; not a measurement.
{"formula": "Rb2LiNbS4", "space_group": "Fddd", "property": "relaxed structure and formation energy", "method": {"name": "r²SCAN+rVV10", "program": "dft"}, "notes": ["A learned potential took the relaxation's first steps, and DFT finished it. No distortion of lower symmetry was looked for, except any that an order of spins or orbitals brings, so the crystal may be unstable against one.", "The hull is built from a list of measured and predicted phases of these elements, in the same method. Most of those were relaxed by a learned potential and then loosely by DFT, which in a few left the potential's cell as it was.", "In our tests the cohesive energies of 22 transition metals missed by 0.4 eV per atom on average, and a compound carries its elements' errors in proportion.", "The formation energy is relative to bcc Rb, bcc Li, bcc Nb and orthorhombic S₈.", "The gap in r²SCAN+rVV10 is typically 20 to 30% too narrow, by our tests."], "values": {"formation_energy_eV_per_atom": -1.41, "energy_above_hull_meV_per_atom": 28, "cohesive_energy_eV_per_atom": 4.21, "band_gap_eV": 2.51, "gap_is_direct": false, "least_direct_gap_eV": 2.59, "density_g_per_cm3": 2.91, "volume_Å3_per_atom": 28.49, "magnetic_order": "none", "dimensions_of_bonding": 3, "is_polar": false, "nearest_neighbours_Å": {"Nb–S": 2.28, "Li–S": 2.39, "Rb–S": 3.49}, "neighbours": {"Rb": "8 S at 3.49 to 3.64 Å", "Li": "4 S at 2.39 Å [LiS₄ tetrahedron, angles 100 to 116°]", "Nb": "4 S at 2.28 Å [NbS₄ tetrahedron, angles 106 to 113°]", "S": "1 Nb at 2.28 Å, 1 Li at 2.39 Å and 4 Rb at 3.49 to 3.64 Å"}, "shortest_distances_of_other_pairs_Å": {"Li–Nb": 2.91}, "lowest_mixture_of_other_formulas": [{"formula": "Rb3NbS4", "space_group": "Pnma", "share_of_atoms": 0.667, "formation_energy_eV_per_atom": -1.472, "structure_is_from": "the Materials Project"}, {"formula": "Li3NbS4", "space_group": "I-43m", "share_of_atoms": 0.333, "formation_energy_eV_per_atom": -1.359, "structure_is_from": "the Materials Project"}], "energy_above_that_mixture_meV_per_atom": 24}, "measured": ["Measured on Rb2LiNbS4 (P-1): volume 27.91 Å³/atom (diffraction)."], "structure": {"origin_choice": 2, "cell": {"a": 5.816, "b": 13.294, "c": 23.58}, "sites": [["Rb", "16g", 0.125, 0.125, 0.3014], ["Li", "8a", 0.125, 0.125, 0.125], ["Nb", "8b", 0.125, 0.125, 0.625], ["S", "32h", 0.1095, 0.2758, 0.8216]], "relaxed_in": "r²SCAN+rVV10", "before_relaxation": {"source": "a calculated one from the Alexandria database", "space_group": "Fddd", "origin_choice": 2, "cell": {"a": 5.89, "b": 13.798, "c": 24.28}, "sites": [["Rb", "16g", 0.125, 0.125, 0.3022], ["Li", "8a", 0.125, 0.125, 0.125], ["Nb", "8b", 0.125, 0.125, 0.625], ["S", "32h", 0.1076, 0.2786, 0.8225]]}}, "notes_on_the_results": {"notes": ["Through its 4 S, Li shares edges with 2 Nb. Through its 4 S, Nb shares edges with 2 Li. That count leaves out Rb.", "The crystal lies 28 meV per atom above another structure of this formula, a measured one (COD 1535648) in space group P-1. That structure has a formation energy of −1.439 eV per atom and 27.9 Å³ per atom, and is listed with 32 atoms in its primitive cell. On its own mesh of k-points, that structure's gap is 2.6 eV in r²SCAN+rVV10.", "No moments survive from a start with parallel spins.", "The band gap is indirect, from a point near k = (0.51, 0.1, 0) to Γ. The least direct gap lies at Γ. Here k is in the reciprocal axes of the conventional cell."], "on_the_method": {"known_error": "On compounds with a large volume per atom in our tests, it missed measured formation enthalpies by 0.06 eV per atom and volumes by 1.7% on average. Its competing phases and elements may have used any of our builds. Put on one zero, their energies agreed within 0.13 meV per atom in nine of ten, but about one magnetic run in fifty ended in another state."}}, "run_times": {"relaxation_and_ground_state": ["The learned potential PET-MAD, first guess at the structure, which DFT may not use (16 atoms): 15 s on 4 vCPUs (AMD EPYC).", "r²SCAN+rVV10 single point (16 atoms, 20 k-points, spin-polarised): 20 s on 4 vCPUs (Intel Xeon).", "r²SCAN+rVV10 single point (16 atoms, 120 k-points): 9 s on 16 vCPUs (Intel Xeon).", "r²SCAN+rVV10 relaxation (16 atoms, 20 k-points, 6 steps): 15 s on 16 vCPUs (Intel Xeon).", "r²SCAN+rVV10 single point with band energies, 2 runs (16 atoms, 20 k-points): 9 s (bands at 42 k-points) and 9 s (bands at 20 k-points) on 16 vCPUs (Intel Xeon).", "r²SCAN+rVV10 single point with band energies (16 atoms, 20 k-points, bands at 15 k-points): 19 s on 4 vCPUs (Intel Xeon).", "Together these used 15 vCPU-minutes."]}}